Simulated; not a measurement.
{"property": "core-level binding energies and their shifts (XPS)", "surface": "amorphous SiO₂ with 4.1 OH per nm²", "species": "Si(OEt)4 (tetraethoxysilane), adsorbed whole. No atom of it is within bonding distance of the surface. It accepts 2 hydrogen bonds.", "structure_from": "r²SCAN+rVV10 in our DFT code relaxed it, after a search with a learned potential. It's the lowest structure found in which the adsorbate stays whole, and its reactions, which may lead lower, weren't searched for. In that functional it lies at -1.52 eV from the clean slab and the free adsorbate.", "series": ["Core levels after adsorption of the compounds SiX4 on amorphous SiO₂ with 4.1 OH per nm², changing the ligands", "Core levels after adsorption of Si(OEt)4 on hydroxylated amorphous oxides, changing the oxide", "Core levels after adsorption of Si(OEt)4 on hydroxylated SiO₂, changing its form and face", "Core levels after adsorption of Si(OEt)4 on the metals, nitrides and oxides that meet in selective deposition, changing the surface", "Core levels after adsorption of Si(OEt)4 on amorphous SiO₂, changing how the surface is ended"], "slab": "The slab was cut from a glass that the learned potential PET-MAD-S 1.6 quenched from the melt, and that r²SCAN+rVV10 relaxed to zero stress. Its lower part is held, and the cut bonds there are capped with H or OH. That potential chose which silanols to condense, and annealed the top, and r²SCAN+rVV10 then chose among several forms. Here its cell has 64 O, 30 Si, 32 H and 8 C in all, on 1.45 nm², which makes 0.69 of the added species per nm². This is one patch of 1.5 nm² of one glass, whose sites differ from each other and from other patches'. It has strained small rings, and hollows about 5 Å deep. The clean face is metastable, as a rearranged form of a slab of 101 atoms lies about 1.6 eV lower in r²SCAN+rVV10.", "definition": "A binding energy is the energy that takes one electron out of that atom's core shell, with the other electrons relaxed and the nuclei held, as in the main line of an X-ray photoelectron spectrum (XPS). It counts from the clean face's vacuum level, with the substrate's own lines held where they are on the clean face, as spectra are aligned in practice. A measured spectrum counts from the sample's Fermi level, and so lies several eV lower, so it's the distances between the lines here, the substrate's included, that compare with one. A shift is this line less the other, so that a positive one is a higher binding energy. Its initial-state part is the change in the depth of the shell's Kohn–Sham level without a hole, and its final-state part is the rest, which is negative where the hole is better screened. Satellites, multiplets and vibrations are left out.", "method": "Plane-wave PAW DFT in VASP 6.6.1, in r²SCAN, HSE06 and PBEsol, all on that one structure, with a cutoff of 450 eV, real-space projectors, Gaussian smearing of 0.05 eV, the Γ point, and the Coulomb kernel cut off across the vacuum. The PAW files are O, Si_GW, H and C. Each energy is the difference of two self-consistent total energies, with and without the hole (ΔSCF). The hole is spherical and has no spin, and the rest of the core is frozen. The runs have no spin. The electron leaves the slab. Our own classical correction turns the thin slab, with a hole in every cell, into a thick solid with one hole. It treats the hole as a charge in a layered dielectric (after Komsa and Pasquarello, Phys. Rev. Lett. 110, 095505, 2013), whose permittivity is the slab's own answer to a field in r²SCAN. With a hole the bands' fillings are held, with few or no empty bands, so VASP's warnings of too few bands and of their order are expected. The energy is minimised until a step gains under 3 meV, or for at most 16 steps (twice, if those still gain over 30), in PBEsol from the ground state's orbitals, and then in each other functional from the last one's. That aims at the state which grows out of the ground state, though where the hole pulls an empty level down, electrons can drift into it. Charges are Bader's, from critic2, and count the hole's own. They're only a rough guide to a shift, since a hole makes its atom's basin swell, and the border between two atoms of one element moves easily. So a species' gain of Bader electrons overstates what the hole draws from the slab, most of all where its atom is bonded to the surface. A bond here is a distance within about 0.4 Å of the sum of two covalent radii.", "scale": "The calculation gives only differences, so each functional is made to match one measured line of each element, which no shift depends on: Si 2p3/2 at 107.1 eV in SiH4 gas (our estimate from the 107.3 eV that Ozaki et al., 2016 give for Si 2p, which we take for the doublet's centre); O 1s at 539.9 eV in H2O gas (as given by Ozaki et al., 2016); C 1s at 290.84 eV in CH4 gas (as given by Wang and Chong, 2025).", "known_errors": "Our lab check was on OH, water and small molecules on oxides, half of them on TiO₂. r²SCAN missed 14 measured shifts between two lines of one element in one sample by 0.30 eV on average, or 11% of their mean size (HSE06 by 0.31 eV and PBEsol by 0.29 eV), and by 1.1 at most, and had the right sign in 14 of the 14 of 0.2 eV or more. It missed 4 distances between lines of unlike elements by 0.34 eV on average, or 0.16% (HSE06 by 0.26 eV and PBEsol by 0.53 eV), and by 0.5 at most. That met our own marks. It had no case like this one, with such a species on this sort of substrate, so these values' errors may be larger. On the molecules by which we chose the PAW files, r²SCAN's shifts differed on average from those of all-electron PySCF, whose whole core relaxes, by 0.18 eV for Si (7%; 6 molecules; 0.11 eV in the final-state part alone), 0.03 eV for O (2%; 8 molecules; 0.05 eV in the final-state part alone) and 0.05 eV for C (1%; 10 molecules; 0.03 eV in the final-state part alone). In tests on a few insulators and semiconductors, a line moved by 0.03 eV on average and 0.16 at most with the holes twice as far apart, at the same coverage (21 holes, in PBEsol); by 0.03 eV on average and 0.10 at most with a thicker slab (9 holes, in PBEsol); by 0.01 eV on average and 0.08 at most with a finer k-mesh (15 holes, in PBEsol); by 0.03 eV on average and 0.13 at most with a cutoff of 600 eV and exact projectors (9 holes, in r²SCAN). Between our thin slabs of one compound, the distance of the substrate's own lines from each other varies by up to about 0.4 eV (0.7 in SrTiO₃). No shift of a surface species from a free molecule was checked against measurements, and such a one also has the error of the face's vacuum level. The lines are for this coverage, and include the field of the species in the other cells. In three PBEsol tests outside metals, a quarter of the coverage moved a line by 0.14 to 0.37 eV, or 14 to 27% of the species' change to the vacuum level. A line also depends on its structure: bonds 0.02 Å shorter moved one molecule's Hf 4f by 0.22 eV.", "substrate": {"about": "Its own lines are of a hole on one atom near the clean slab's middle, which is only 5 Å under its outermost atoms, moved by their initial-state shifts to the mean of that element's atoms there.", "binding_energy_eV": {"Si 2p3/2": {"r²SCAN": 108.86, "HSE06": 108.91, "PBEsol": 108.59}, "O 1s": {"r²SCAN": 538.2, "HSE06": 538.17, "PBEsol": 538.16}}, "standard_deviation_of_those_atoms'_levels_in_r²SCAN_eV": {"Si": 0.18, "O": 0.16}, "electronic_permittivity_in_the_slab's_middle_in_r²SCAN": 2.3, "change_of_the_vacuum_level_from_the_clean_face's_in_r²SCAN_eV": -0.52}, "lines": [{"line": "Si 2p3/2", "atom": "Si1", "which_is": "Si in Si(OEt)4 (which has no bond to the surface), bonded to 4 O", "atoms_like_it_with_itself": 1, "bond_lengths_ang": {"O": [1.61, 1.62, 1.64, 1.64]}, "height_over_the_clean_face's_outermost_heavy_atom_ang": 0.6, "binding_energy_eV": {"r²SCAN": 108.0, "HSE06": 108.04, "PBEsol": 107.81}, "shifts": [{"from": "the substrate's own line", "eV": {"r²SCAN": -0.86, "HSE06": -0.87, "PBEsol": -0.78}, "initial-state_part_in_r²SCAN_eV": -0.9, "final-state_part_in_r²SCAN_eV": 0.04}, {"from": "free Si(OEt)4's Si bonded to 4 O", "eV": {"r²SCAN": 0.49, "HSE06": 0.49, "PBEsol": 0.45}, "initial-state_part_in_r²SCAN_eV": 1.12, "final-state_part_in_r²SCAN_eV": -0.63}], "in_r²SCAN": {"bader_charge_without_and_with_the_hole_e": [3.19, 3.41], "species'_gain_of_bader_electrons_with_the_hole": 0.07, "correction_for_the_hole's_images_already_included_eV": 2.45}}, {"line": "O 1s", "atom": "O2", "which_is": "O in Si(OEt)4 (which has no bond to the surface), bonded to C and Si", "atoms_like_it_with_itself": 4, "bond_lengths_ang": {"C": [1.44], "Si": [1.62]}, "height_over_the_clean_face's_outermost_heavy_atom_ang": 1.8, "binding_energy_eV": {"r²SCAN": 537.92, "HSE06": 537.91, "PBEsol": 537.98}, "shifts": [{"from": "the substrate's own line", "eV": {"r²SCAN": -0.28, "HSE06": -0.26, "PBEsol": -0.18}, "initial-state_part_in_r²SCAN_eV": -0.35, "final-state_part_in_r²SCAN_eV": 0.07}, {"from": "free Si(OEt)4's O bonded to C and Si", "eV": {"r²SCAN": 0.37, "HSE06": 0.36, "PBEsol": 0.32}, "initial-state_part_in_r²SCAN_eV": 0.95, "final-state_part_in_r²SCAN_eV": -0.58}], "in_r²SCAN": {"bader_charge_without_and_with_the_hole_e": [-1.39, -0.79], "species'_gain_of_bader_electrons_with_the_hole": 0.05, "range_of_the_like_atoms'_initial-state_shifts_from_this_one_eV": [-0.14, 0.49], "correction_for_the_hole's_images_already_included_eV": 2.53}}, {"line": "C 1s", "atom": "C3", "which_is": "C in Si(OEt)4 (which has no bond to the surface), bonded to 2 H, O and C", "atoms_like_it_with_itself": 4, "bond_lengths_ang": {"H": [1.09, 1.1], "O": [1.44], "C": [1.51]}, "height_over_the_clean_face's_outermost_heavy_atom_ang": 2.2, "binding_energy_eV": {"r²SCAN": 292.21, "HSE06": 292.26, "PBEsol": 292.16}, "shifts": [{"from": "free Si(OEt)4's C bonded to 2 H, O and C", "eV": {"r²SCAN": 0.22, "HSE06": 0.22, "PBEsol": 0.17}, "initial-state_part_in_r²SCAN_eV": 0.76, "final-state_part_in_r²SCAN_eV": -0.54}], "in_r²SCAN": {"bader_charge_without_and_with_the_hole_e": [0.45, -0.55], "species'_gain_of_bader_electrons_with_the_hole": 0.04, "range_of_the_like_atoms'_initial-state_shifts_from_this_one_eV": [-0.19, 0.32], "correction_for_the_hole's_images_already_included_eV": 2.58}}, {"line": "C 1s", "atom": "C4", "which_is": "C in Si(OEt)4 (which has no bond to the surface), bonded to 3 H and C", "atoms_like_it_with_itself": 4, "bond_lengths_ang": {"H": [1.09, 1.09, 1.09], "C": [1.51]}, "height_over_the_clean_face's_outermost_heavy_atom_ang": 2.9, "binding_energy_eV": {"r²SCAN": 290.42, "HSE06": 290.43, "PBEsol": 290.4}, "shifts": [{"from": "free Si(OEt)4's C bonded to 3 H and C", "eV": {"r²SCAN": -0.01, "HSE06": -0.01, "PBEsol": -0.04}, "initial-state_part_in_r²SCAN_eV": 0.44, "final-state_part_in_r²SCAN_eV": -0.45}], "in_r²SCAN": {"bader_charge_without_and_with_the_hole_e": [0.03, -1.12], "species'_gain_of_bader_electrons_with_the_hole": 0.04, "range_of_the_like_atoms'_initial-state_shifts_from_this_one_eV": [-0.24, 0.28], "correction_for_the_hole's_images_already_included_eV": 2.63}}], "agreement_of_the_functionals": {"shifts_whose_sign_they_agree_on": 5, "shifts_whose_sign_they_disagree_on": 0, "other_shifts_within_0.1_eV_of_zero_in_one_or_more": 1, "their_mean_span": "0.06 eV, or 16% of the shifts' mean size"}, "clean_face's_top_atoms'_binding_energies_in_r²SCAN_eV": ["O bonded to H and Si, 0.0 Å deep: 537.80", "O bonded to H and Si, 0.4 Å deep: 538.92", "Si bonded to 4 O, 1.7 Å deep: 108.88", "O bonded to 2 Si, 2.8 Å deep: 538.15"], "structure": {"about": "In Å, with z along the outward normal. The atoms with lines are numbered, and the rest of the species and the slab's nearest atoms follow.", "cell_ang": [[12.048, 0.0, 0.0], [-0.184, 12.041, 0.0], [0.0, 0.0, 24.0]], "atoms": ["Si1 0.00 0.00 0.00", "O2 1.09 -0.26 1.17", "C3 2.04 0.71 1.62", "C4 3.22 0.00 2.24", "H 3.71 -0.63 1.50", "H 2.89 -0.62 3.08", "H 3.94 0.72 2.61", "H 2.37 1.33 0.78", "H 1.55 1.37 2.35", "C -3.03 -0.28 1.75", "C -1.90 0.73 1.80", "O -1.28 0.89 0.50", "H -3.52 -0.33 2.72", "H -3.78 0.00 1.01", "H -2.66 -1.28 1.50", "H -2.27 1.71 2.08", "H -1.13 0.43 2.51", "C 2.57 1.72 -2.29", "C 1.80 0.48 -1.92", "O 0.59 0.86 -1.23", "H 1.97 2.39 -2.91", "H 2.88 2.27 -1.40", "H 3.47 1.44 -2.85", "H 1.51 -0.08 -2.82", "H 2.40 -0.17 -1.28", "C 0.07 -3.42 0.91", "C 0.21 -2.69 -0.40", "O -0.58 -1.47 -0.41", "H -0.98 -3.66 1.09", "H 0.64 -4.35 0.87", "H 0.45 -2.81 1.73", "H 1.26 -2.44 -0.61", "H -0.17 -3.29 -1.22", "H -2.34 1.64 -0.48", "H -2.18 -1.97 -0.84", "O -7.06 -0.54 -3.30", "O -11.21 -3.71 -3.55", "O -6.89 -0.49 -0.65", "O -3.11 2.06 -0.94", "O -12.03 -8.14 -3.10", "O -11.71 -5.83 -1.92", "O -9.86 -8.31 -5.23", "O -3.04 -2.42 -0.94", "O -12.29 -10.76 -4.18", "O -12.04 -13.42 -4.58", "H -4.87 1.68 -0.89", "O -6.24 2.75 -3.64", "O -7.05 4.12 -1.44", "O -9.42 -4.64 -1.87", "Si -10.62 -5.06 -2.86", "O -7.96 -2.54 -1.84", "H -6.59 0.44 -0.78", "Si -12.82 -9.21 -4.05", "Si -6.79 -1.43 -1.94", "Si -5.92 3.18 -2.08", "O -5.80 1.84 -1.17", "Si -12.70 -12.02 -5.14"]}, "run_times": ["the ground state of a slab in VASP, in PBEsol and then r²SCAN and then HSE06, with its answer to a field (134 atoms): 840 s on 16 vCPUs (Intel Xeon).", "a core hole of a slab in VASP, in PBEsol and then r²SCAN and then HSE06, 4 runs (134 atoms): 555 to 768 s each on 16 vCPUs (AMD EPYC, Intel Xeon)."]}